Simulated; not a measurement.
{"formula": "Ta5Nb4Rh", "space_group": "P4/mmm", "property": "optical response and colour of a metal", "method": {"name": "r²SCAN", "program": "dft", "known_error": "In our tests on 21 metals, its reflectance near 633 nm missed the measured one by 4 percentage points in the median, but by 19 to 28 in copper, TiN and AuAl₂, and in an earlier test by 38 in VN."}, "notes": ["The spectrum is that of independent particles, without local fields or spin–orbit coupling. The free electrons' damping isn't calculated, but taken as 0.1 eV. The transitions between bands are smeared by 0.1 eV, and their lifetimes, which would smooth peaks and dips, are left out.", "A reflectance is a flat surface's at normal incidence, and the colour is that of its mirror reflection in daylight. They and ε are means over polarisations. The film is free-standing and has that mean ε, and the sunlight is AM1.5G. The sphere is far smaller than the wavelength, and a value for a range is a mean over photon energy.", "The lowest plasmon is taken as the first energy at which ε₁ rises through zero with an ε₂ under 2, or under 5 if that zero is sharp. The strongest peak of energy loss can lie far higher. Over 8 eV ε₁ often grazes zero, so the plasmon can be many eV wide, and another zero could have counted. Its energy hasn't been tested against measurement."], "structure": {"cell": {"a": 3.275, "c": 16.37}, "sites": [["Ta", "1a", 0, 0, 0], ["Ta", "2g", 0, 0, 0.2057], ["Ta", "2g", 0, 0, 0.4046], ["Nb", "2h", 0.5, 0.5, 0.1016], ["Nb", "2h", 0.5, 0.5, 0.3051], ["Rh", "1d", 0.5, 0.5, 0.5]], "relaxed_in": "r²SCAN", "starting_structure": "a calculated one from the Alexandria database"}, "values": {"unscreened_plasma_energy_of_free_electrons_eV": 6.01, "least_unscreened_plasma_energy_over_polarisations_eV": 4.15, "polarisation_of_plasmon_and_onset": "across c", "lowest_plasmon_eV": 21.65, "interband_onset_eV": null, "reflectance_percent": {"450 nm": 49, "550 nm": 56, "633 nm": 65, "650 nm": 67}, "permittivity_at_633_nm": {"ε1": -10, "ε2": 18}, "interband_ε2": {"0.5 eV": 109, "0.75 eV": 57, "1 eV": 42, "1.25 eV": 39, "1.5 eV": 26, "2 eV": 17, "3 eV": 16, "5 eV": 18}, "plasmonic_quality_−ε1/ε2_at_633_nm": 0.59, "colour_CIELAB": {"L*": 80, "a*": 4, "b*": 8, "C*": 9}, "sunlight_absorbed_by_an_opaque_piece_percent": 32, "daylight_through_a_10_nm_film_percent": 27, "width_of_hyperbolic_range_eV": 0.0, "absorption_of_a_small_sphere_in_water_um2_per_um3": {"400 to 700 nm": 16, "700 to 1350 nm": 3.3}, "mean_interband_ε2_from_800_to_2500_nm": 49}, "ground_state": {"method": "r²SCAN", "program": "dft", "energy_above_hull_meV_per_atom": 54, "magnetic_order": "none"}, "notes_on_the_results": {"notes": ["The free electrons' plasma energy is 6.01 eV (6.8 across c and 4.2 along c). The plasmon is given for light polarised across c, where the crystal conducts best. That polarisation's ε₁ first rises through zero at 2.76 eV, but with an ε₂ of 15 that is too damped to count as a plasmon. The lowest zero that is sharp, or has little loss, is the plasmon at 21.65 eV.", "Up to 8 eV, the mean ε₂ of the transitions between bands has a local peak of 18 at 5.2 eV. For light polarised across c, the ε₂ of the transitions between bands is already over 1 at 0.3 eV, the lowest energy that is looked at, so no onset is given. A clear window, in which it stays under 1 just above the plasmon, is looked for only where the plasmon lies under 5 eV.", "At 633 nm, depending on the polarisation, it reflects 66% across c and 64% along c, a contrast of 2 points.", "The absorption of a small sphere of it in water has no strong, clear peak between 0.5 and 5 eV. The sphere's plasmon needs ε₁ near −3.5 and a small ε₂.", "From 3.50 eV to 3.87 eV, ε₁ is negative for one polarisation and positive for another, and that is the widest of several such stretches. But to count as hyperbolic it has to be larger in size than ε₂ in both, and no such range is 0.05 eV wide. Within that stretch it comes nearest at 3.72 eV, where ε is −0.87 + 14i across c and 1.6 + 15i along c."]}, "run_times": {"this_property": ["r²SCAN single point with independent-particle optics (10 atoms, 507 k-points, 172 bands, k·p interpolation between the k-points): 2.3 min on 4 vCPUs (AMD EPYC)."]}}